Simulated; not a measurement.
{"formula": "Zr3TeCl7", "space_group": "P3m1", "property": "relaxed structure and formation energy", "method": {"name": "r²SCAN+rVV10", "program": "dft", "known_error": "On layered crystals in our tests, it missed measured formation enthalpies by 0.08 eV per atom and volumes by 1.9% on average. Its competing phases and elements may have used any of our builds. Put on one zero, their energies agreed within 0.13 meV per atom in nine of ten, but about one magnetic run in fifty ended in another state."}, "notes": ["A learned potential took the relaxation's first steps, and DFT finished it. No distortion of lower symmetry was looked for, except any that an order of spins or orbitals brings, so the crystal may be unstable against one.", "The values with spin–orbit coupling rest on a further run, with no atom moved and the spins started along c. All the others leave it out.", "The hull is built from a list of measured and predicted phases of these elements, in the same method. Most of those were relaxed by a learned potential and then loosely by DFT, which in a few left the potential's cell as it was.", "In our tests the cohesive energies of 22 transition metals missed by 0.4 eV per atom on average, and a compound carries its elements' errors in proportion.", "A label such as Cl1 counts that element's sites, in the structure's order.", "Our list of phases has no other structure of this formula, so none was compared.", "Its gap is called direct or indirect in the zone of the magnetic cell, which is twice as large as the crystal's primitive cell and folds its bands.", "Without a U, the gap in r²SCAN+rVV10 of a compound with moments on an open d shell can be several times too narrow.", "r²SCAN+rVV10 can choose the wrong magnetic order, or give one to a crystal that really has none."], "caution": "Some of these results are doubtful; see the notes after them.", "values": {"formation_energy_eV_per_atom": -1.956, "energy_above_hull_meV_per_atom": 5, "cohesive_energy_eV_per_atom": 4.65, "band_gap_eV": 0.65, "gap_is_direct": false, "least_direct_gap_eV": 0.77, "density_g_per_cm3": 3.53, "volume_Å3_per_atom": 27.74, "magnetic_order": "antiferromagnetic", "kind_of_order_is_decided_in_this_method": true, "net_moment_μB_per_formula_unit": 0.0, "formation_energy_with_spin_orbit_eV_per_atom": -1.955, "band_gap_with_spin_orbit_eV": 0.64, "dimensions_of_bonding": 2, "is_polar": true, "nearest_neighbours_Å": {"Zr–Cl": 2.54, "Zr–Te": 2.82}, "neighbours": {"Zr": "5 Cl (2 at 2.54, 2 at 2.57 and 1 at 2.73 Å), 1 Te at 2.82 Å and 2 Zr at 3.31 Å [ZrCl₅Te octahedron, angles 82 to 103°]", "Te": "3 Zr at 2.82 Å", "Cl1": "3 Zr at 2.73 Å", "Cl2": "2 Zr at 2.57 Å (102° apart)", "Cl3": "2 Zr at 2.54 Å (81° apart)"}, "lowest_mixture_of_other_formulas": [{"formula": "ZrCl4", "space_group": "P2/c", "share_of_atoms": 0.455, "formation_energy_eV_per_atom": -2.161, "structure_is_from": "the Materials Project"}, {"formula": "ZrCl2", "space_group": "R3m", "share_of_atoms": 0.409, "formation_energy_eV_per_atom": -2.04, "structure_is_from": "the Materials Project"}, {"formula": "ZrTe2", "space_group": "P-3m1", "share_of_atoms": 0.136, "formation_energy_eV_per_atom": -1.057, "structure_is_from": "the Materials Project"}], "energy_above_that_mixture_meV_per_atom": 5}, "structure": {"cell": {"a": 7.306, "c": 6.601}, "sites": [["Zr", "3d", 0.1509, 0.8491, 0], ["Te", "1a", 0, 0, 0.3134], ["Cl", "1b", "1/3", "2/3", 0.7786], ["Cl", "3d", 0.4964, 0.5036, 0.2015], ["Cl", "3d", 0.8341, 0.1659, 0.7661]], "relaxed_in": "r²SCAN+rVV10", "before_relaxation": {"source": "a calculated one from the Alexandria database", "space_group": "P3m1", "cell": {"a": 7.45, "c": 7.284}, "sites": [["Zr", "3d", 0.1503, 0.8497, 0], ["Te", "1a", 0, 0, 0.286], ["Cl", "1b", "1/3", "2/3", 0.8026], ["Cl", "3d", 0.4949, 0.5051, 0.1781], ["Cl", "3d", 0.8392, 0.1608, 0.7845]]}}, "notes_on_the_results": {"notes": ["Through its 1 Te and 5 Cl, Zr shares edges with 4 Zr.", "The strongest bonds, judged by their lengths, form layers, and the shortest contact between those is Te–Cl at 3.65 Å.", "The formation energy is relative to ω-Zr (lower in r²SCAN+rVV10 than its usual form), trigonal Te and Cl₂ molecules.", "In its magnetic order, a distortion shifts atoms by up to 0.01 Å, which is averaged out in the structure that is given."]}, "run_times": {"relaxation_and_ground_state": ["The learned potential PET-MAD, first guess at the structure, which DFT may not use (11 atoms): 12 s on 4 vCPUs (AMD EPYC).", "r²SCAN+rVV10 single point, 9 runs: from 9 s (11 atoms, 48 k-points, light settings) to 54 s (22 atoms, 24 k-points, spin-polarised, light settings) on 4 vCPUs, summing to 4.5 min.", "r²SCAN+rVV10 single point, 3 runs (22 atoms, spin-polarised, light settings): from 7 s (24 k-points) to 29 s (32 k-points) on 16 vCPUs, summing to 44 s.", "r²SCAN+rVV10 relaxation, 3 runs (11 atoms, spin-polarised): from 23 s (80 k-points, 2 steps) to 75 s (4×4×4 k-mesh, 8 steps) on 4 vCPUs (Intel Xeon), summing to 2.5 min.", "r²SCAN+rVV10 relaxation, 4 runs (spin-polarised): from 8 s (11 atoms, 144 k-points, 2 steps) to 62 s (22 atoms, 75 k-points, 4 steps) on 16 vCPUs (AMD EPYC), summing to 2.4 min.", "r²SCAN+rVV10 single point, 5 runs (spin-polarised, light settings): from 86 s to 6.6 min (both of those: 22 atoms, 24 k-points) on 4 vCPUs (Intel Xeon), summing to 22 min.", "r²SCAN+rVV10 single point (11 atoms, 4×4×4 k-mesh, spin-polarised, light settings): 50 s on 16 vCPUs (AMD EPYC).", "r²SCAN+rVV10 single point with band energies, 3 runs (22 atoms, spin-polarised): from 18 s (24 k-points, bands at 12 k-points) to 1.7 min (72 k-points, bands at 94 k-points) on 16 vCPUs (AMD EPYC), summing to 3.1 min.", "r²SCAN+rVV10+SOC single point with band energies (22 atoms, 24 k-points, bands at 12 k-points): 26 s on 16 vCPUs (Intel Xeon 6975P-C).", "Together these used 3.9 vCPU-hours."]}}